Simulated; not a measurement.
{"formula": "Ca3Co4O9", "space_group": "P1", "property": "orbital make-up of the electronic states", "method": {"name": "r²SCAN+U (U = 2.3 eV on Co), with Löwdin's projections of the states", "program": "our DFT code", "known_error": "In our tests on eleven compounds of Cr to Ni, VASP's U, which acts on other orbitals than our DFT code's, gave the d states 1 to 9 points more of the valence edge, in one made the lowest empty state another band's, and moved the d states' centre up by up to 0.4 eV and the anion's p down by up to 0.6 in the five where those were compared, while another choice of orbitals often changes a share by 10 to 60% of itself."}, "notes": ["Our DFT code projects the states on free atoms' orbitals, made orthogonal by Löwdin's method, and our own script averages over energy, so counts and shares are approximate.", "A shell's centre is the mean energy of the middle 80% of its filled states, over all its element's atoms, and its marks are the means around their 10% and 90% points. Its count includes its share of the bonds, so a formally empty shell has one too.", "What a shell has below the lowest energy that is counted, as in the 2s bands of N, O and F, is left out, so its count can be short.", "Energies are from the valence-band top, and states are counted down to −12 eV. A shell may have gaps between its marks, so its centre is a mean and needn't be a level. Weight in a distant band can pull a mark far out, and the centre too.", "The U lowers the filled states of the shell that it acts on and raises the empty ones, so these figures depend on its size.", "The shares of the highest filled and the lowest empty state are means over any states that are degenerate with them. Those within 0.3 eV can differ, since a flatter band nearby can outweigh that state.", "The rest of the states lies in shells that aren't named, such as most elements' outer s, or in no orbital, as between the atoms. Most metals' empty p shells aren't projected on, so their neighbours' counts and shares take in part of that weight.", "The empty d shell of Ca is projected on for the shares, and not for the counts.", "The d shell of Ca is wide enough to take in part of the neighbours' states, so its weight in the filled states can be too high.", "The remaining notes are on the crystal's structure and ground state.", "In our tests on oxides, the gap in r²SCAN with a U missed measured ones by 0.5 eV on average, and was about as often too wide as too narrow.", "r²SCAN+U can choose the wrong magnetic order, or give one to a crystal that really has none.", "With a U, an order of the d orbitals can distort a crystal far more than it really does."], "caution": "The crystal's structure or ground state is in some doubt; see the notes after the results.", "values": {"filled_shells": {"Co 3d": {"electrons_per_atom": 6.9, "centre_eV": -4.36, "lower_mark_eV": -6.4, "upper_mark_eV": -0.9}, "O 2p": {"electrons_per_atom": 5.2, "centre_eV": -2.52, "lower_mark_eV": -5.2, "upper_mark_eV": -0.7}}, "shares_within_0.3_eV_of_the_valence_band_top_percent": {"O 2p": 58, "Co 3d": 38, "Ca 3d": 2, "the rest": 2}, "shares_within_0.3_eV_of_the_conduction_band_bottom_percent": {"Co 3d": 78, "O 2p": 18, "Ca 3d": 2, "the rest": 2}, "shares_of_the_highest_filled_state_percent": {"O 2p": 60, "Co 3d": 37, "Ca 3d": 1, "the rest": 2}, "shares_of_the_lowest_empty_state_percent": {"Co 3d": 82, "O 2p": 14, "Ca 3d": 2, "the rest": 2}}, "structure": {"cell": {"a": 5.292, "b": 10.953, "c": 11.038, "alpha": 81.24, "beta": 89.99, "gamma": 89.58}, "sites": [["Ca", "1a", 0, 0, 0], ["Ca", "1a", 0.0001, 0.578, 0.5774], ["Ca", "1a", 0.002, 0.8403, 0.3184], ["Ca", "1a", 0.0207, 0.1634, 0.4193], ["Ca", "1a", 0.0237, 0.6772, 0.8967], ["Ca", "1a", 0.0517, 0.3271, 0.0493], ["Ca", "1a", 0.0538, 0.5158, 0.2655], ["Ca", "1a", 0.9584, 0.9201, 0.6586], ["Ca", "1a", 0.9989, 0.2606, 0.7405], ["Co", "1a", 0.4696, 0.1152, 0.6447], ["Co", "1a", 0.471, 0.7243, 0.6724], ["Co", "1a", 0.4728, 0.9033, 0.8702], ["Co", "1a", 0.4729, 0.936, 0.4467], ["Co", "1a", 0.4896, 0.1905, 0.916], ["Co", "1a", 0.4911, 0.6496, 0.4001], ["Co", "1a", 0.5224, 0.066, 0.1894], ["Co", "1a", 0.5241, 0.7857, 0.1306], ["Co", "1a", 0.529, 0.4635, 0.797], ["Co", "1a", 0.5298, 0.3775, 0.5253], ["Co", "1a", 0.5744, 0.3163, 0.2671], ["Co", "1a", 0.5748, 0.5428, 0.0491], ["O", "1a", 0.2415, 0.311, 0.2713], ["O", "1a", 0.245, 0.5254, 0.0464], ["O", "1a", 0.2891, 0.9953, 0.3097], ["O", "1a", 0.2896, 0.8431, 0.0078], ["O", "1a", 0.2918, 0.0223, 0.5539], ["O", "1a", 0.2926, 0.8176, 0.7643], ["O", "1a", 0.2952, 0.2671, 0.5907], ["O", "1a", 0.2951, 0.5747, 0.7284], ["O", "1a", 0.313, 0.3308, 0.866], ["O", "1a", 0.3139, 0.1282, 0.0629], ["O", "1a", 0.3155, 0.5099, 0.4504], ["O", "1a", 0.3161, 0.7093, 0.2518], ["O", "1a", 0.3519, 0.0745, 0.8157], ["O", "1a", 0.3526, 0.7649, 0.5016], ["O", "1a", 0.7211, 0.421, 0.6607], ["O", "1a", 0.7217, 0.9216, 0.1589], ["O", "1a", 0.7408, 0.1628, 0.2525], ["O", "1a", 0.7517, 0.4217, 0.1582], ["O", "1a", 0.7531, 0.679, 0.0736], ["O", "1a", 0.7614, 0.3493, 0.4114], ["O", "1a", 0.7613, 0.4908, 0.9106], ["O", "1a", 0.8027, 0.125, 0.6356], ["O", "1a", 0.8033, 0.9387, 0.4602], ["O", "1a", 0.8042, 0.7147, 0.6832], ["O", "1a", 0.8039, 0.899, 0.859], ["O", "1a", 0.8237, 0.1895, 0.9318], ["O", "1a", 0.8256, 0.6511, 0.3857]], "relaxed_in": "r²SCAN+U (U = 2.3 eV on Co)", "starting_structure": "a calculated one from the Materials Project"}, "ground_state": {"method": "r²SCAN+U", "program": "our DFT code", "energy_above_hull_meV_per_atom": 117, "magnetic_order": "ferrimagnetic"}, "notes_on_the_results": {"notes": ["The remaining notes are on the crystal's structure and ground state.", "The crystal's relaxation began in space group Cmm2 with 48 atoms in the primitive cell, and didn't keep that symmetry.", "Its opposed Co moments are equal, as in an antiferromagnet, and it counts as ferrimagnetic only because no symmetry relates their sites.", "The electrons with a U may settle in several states, and the search for others didn't end, so a lower one may have been missed."]}, "run_times": {"this_property": ["Our DFT code, r²SCAN+U single point with density of states, 2 runs (48 atoms, 45 k-points, 275-point k-mesh for the density of states, spin-polarised): 12 to 44 min each on 16 vCPUs.", "Of these, the runs added for the analysis of the shells (methods run: r²SCAN+U) used 12 vCPU-hours.", "Of these, the runs added for the analysis of the band edges (methods run: r²SCAN+U) used 3.1 vCPU-hours.", "A calculation may also rest on runs that weren't added for it."]}}